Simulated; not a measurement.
{"formula": "GdFeC2", "space_group": "Amm2", "property": "Mössbauer parameters", "of": {"nucleus": "155Gd"}, "method": {"name": "r²SCAN", "program": "dft", "known_error": "In our tests its isomer shifts missed 17 measured ones by 0.02 mm/s on average, of a range of 0.7."}, "notes": ["The parameters are for atoms at rest. Velocities are for the γ ray of 86.5 keV. The coupling is eQVzz, for the ground level's tabulated quadrupole moment Q of +1270 mb (Stone, IAEA, INDC(NDS)-0833, 2021).", "The isomer shift is against a source in SmPd₃, from the density at the nucleus by a straight line that is fitted to the measured shifts of 17 sites. Thirteen of those sites are in closely related silicides, and none is in an oxide. In our tests on three metals, Vzz was 0.4 to 1.6 times the measured one.", "Spin–orbit coupling is left out, which can move the gradients at and beside Gd. In our tests it moved some heavy elements' by next to nothing, and Bi's in Bi₂Se₃ by over half.", "The gradients are those of the magnetic state, whose order, uneven filling of the orbitals or slight distortion can give a site a gradient or an asymmetry that the structure's symmetry forbids.", "Where the asymmetry is near 1, the signs and Vzz's axis say little.", "The remaining notes are on the crystal's structure and ground state.", "A real form can lie above another if it is made at high pressure or temperature. DFT can also misrank two forms, as r²SCAN puts rutile above anatase, and hcp Co above bcc.", "r²SCAN puts the magnetic metals Cr, Fe and Co too low in energy beside many of their compounds, so one that has been made can seem unstable, most of all where that element is among its competing phases.", "r²SCAN can give a metal moments that are too large, or that the real one lacks, and can choose the wrong order."], "caution": "The crystal's structure or ground state is in some doubt; see the notes after the results.", "structure": {"cell": {"a": 3.807, "b": 4.535, "c": 5.919}, "sites": [["Gd", "2a", 0, 0, 0], ["Fe", "2b", 0.5, 0, 0.4067], ["C", "4e", 0.5, 0.1553, 0.7169]], "relaxed_in": "r²SCAN", "starting_structure": "a calculated one from the Materials Project"}, "values": {"sites": {"Gd": {"isomer_shift_mm_per_s": 0.54, "quadrupole_coupling_mm_per_s": -2.11, "Vzz_1e21_V_per_m2": -4.8, "asymmetry": 0.83, "Vzz_axis": "at 34° to its shortest bond (to C)"}}}, "ground_state": {"method": "r²SCAN", "program": "dft", "energy_above_hull_meV_per_atom": 19, "magnetic_order": "antiferromagnetic", "kind_of_order_is_decided_in_this_method": false}, "notes_on_the_results": {"notes": ["No hyperfine field is given, since in our tests at Eu and Gd its contact part was 3 to 8 times the whole measured field.", "The remaining notes are on the crystal's structure and ground state.", "Another structure of this formula, one from our own calculations in space group Cc, lies 14 meV per atom below the crystal.", "The magnetic order is undecided, since the lowest states are too close to rank with confidence.", "In its magnetic order, a distortion strains the crystal by up to 1.0% and shifts atoms by up to 0.02 Å, which is averaged out in the structure that is given."]}, "run_times": {"this_property": ["r²SCAN single point with electric field gradients, 2 runs (8 atoms, spin-polarised): 1.8 min (2,040 k-points) and 3.6 min (4,224 k-points) on 16 vCPUs (AMD EPYC)."]}}